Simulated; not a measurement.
{"series": "Metals at charge +5 in amorphous Nb₂O₅", "what_changes": "the metal", "about": "These values are gathered from the members' own records, and the series may have further members that aren't given here. A pair of members is compared in the methods that have both. The methods disagree on it if two put it in opposite orders, each by more than any stated margin, and it's otherwise too close to tell if one is within that margin. Signs are counted likewise. A percentage is null where the mean size is within the margin. Agreement between methods doesn't show that they're right.", "quantities": [{"quantity": "the barrier to moving 10 Å from the lowest site, in eV", "methods_and_checks": ["Plane-wave PAW DFT, at Γ, as means over one to four periodic amorphous cells. The cells were quenched by a learned potential, or built by bond switching with an assumed chemistry and annealed by one, and then relaxed by DFT. r²SCAN found the structures. The other methods are single points at its lowest sites and its one or two highest tops, and may themselves prefer others. DD-PBE0 is PBE0 with 1/ε∞ of exact exchange. The guest is one added atom, and a charge is the whole cell's. The barriers missed their check, as singly charged ions' barriers in SiO₂ and As₂Se₃ were about a quarter too low, and most other films and charges are unchecked. Cells scatter by about 20%, and barriers over 2.8 eV are usually too high, as lower chains are missed."], "members": [{"member": "V", "note": "r²SCAN's cells give 5.09 and 3.37. Some have doubts on their state or path.", "r²SCAN": 4.23, "r²SCAN+rVV10": 4.24, "PBEsol": 4.12, "HSE06": 4.37, "DD-PBE0": 4.28}, {"member": "Nb", "note": "r²SCAN's cells give 4.29 and 3.01. Some have doubts on their state or path.", "r²SCAN": 3.65, "r²SCAN+rVV10": 3.63, "PBEsol": 3.73, "HSE06": 3.8, "DD-PBE0": 3.72}, {"member": "Ta", "note": "r²SCAN's cells give 3.88 and 4.56. Some have doubts on their state or path.", "r²SCAN": 4.22, "r²SCAN+rVV10": 4.19, "PBEsol": 3.78, "HSE06": 4.37, "DD-PBE0": 4.31}], "agreement": {"margin": 0.15, "all methods": {"on_each_member's_sign": {"agree": 3, "disagree": 0}, "on_each_pair's_order": {"agree": 1, "disagree": 0, "too_close_to_tell": 2}}, "r²SCAN+rVV10 against r²SCAN": {"on_each_member's_sign": {"agree": 3, "disagree": 0}, "on_each_pair's_order": {"agree": 2, "disagree": 0, "too_close_to_tell": 1}, "mean_difference": -0.0133, "mean_absolute_difference_as_percent_of_the_mean_size": 0.5, "mean_absolute_difference_in_changes_between_members_as_percent_of_their_mean_size": 6.9}, "PBEsol against r²SCAN": {"on_each_member's_sign": {"agree": 3, "disagree": 0}, "on_each_pair's_order": {"agree": 1, "disagree": 0, "too_close_to_tell": 2}, "mean_difference": -0.157, "mean_absolute_difference_as_percent_of_the_mean_size": 5.2, "mean_absolute_difference_in_changes_between_members_as_percent_of_their_mean_size": 89.7}, "HSE06 against r²SCAN": {"on_each_member's_sign": {"agree": 3, "disagree": 0}, "on_each_pair's_order": {"agree": 2, "disagree": 0, "too_close_to_tell": 1}, "mean_difference": 0.147, "mean_absolute_difference_as_percent_of_the_mean_size": 3.6, "mean_absolute_difference_in_changes_between_members_as_percent_of_their_mean_size": 1.7}, "DD-PBE0 against r²SCAN": {"on_each_member's_sign": {"agree": 3, "disagree": 0}, "on_each_pair's_order": {"agree": 2, "disagree": 0, "too_close_to_tell": 1}, "mean_difference": 0.07, "mean_absolute_difference_as_percent_of_the_mean_size": 1.7, "mean_absolute_difference_in_changes_between_members_as_percent_of_their_mean_size": 6.9}}}]}